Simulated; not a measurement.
{"formula": "SrPb(CN2)Cl2", "space_group": "Cm", "property": "relaxed structure and formation energy", "method": {"name": "r²SCAN", "program": "dft", "known_error": "On compounds other than oxides and halides in our tests, it missed measured formation enthalpies by 0.06 eV per atom and volumes by 1.6% on average. Its competing phases and elements may have used any of our builds. Put on one zero, their energies agreed within 0.13 meV per atom in nine of ten, but about one magnetic run in fifty ended in another state."}, "notes": ["A learned potential took the relaxation's first steps, and DFT finished it. No distortion of lower symmetry was looked for, except any that an order of spins or orbitals brings, so the crystal may be unstable against one.", "The values with spin–orbit coupling rest on a further run, with no atom moved. All the others leave it out. In our tests on four compounds of Pb, formation energies lay 0.12 eV per atom below measured enthalpies on average without the coupling, and 0.03 below with it.", "The hull is built from a list of measured and predicted phases of these elements, in the same method. Most of those were relaxed by a learned potential and then loosely by DFT, which in a few left the potential's cell as it was.", "Without spin–orbit coupling, which lowers free atoms of Tl, Pb, Bi and Po, the cohesive energy is too high.", "A label such as N1 counts that element's sites, in the structure's order.", "Our list of phases has no other structure of this formula, so none was compared.", "Without spin–orbit coupling, the gap in r²SCAN of a halide of Tl or Pb is typically about 10% too narrow.", "With spin–orbit coupling a gap in r²SCAN is usually too narrow, so it needn't be nearer the real one than the gap without."], "values": {"formation_energy_eV_per_atom": -1.221, "energy_above_hull_meV_per_atom": 6, "cohesive_energy_eV_per_atom": 4.71, "band_gap_eV": 3.47, "gap_is_direct": true, "least_direct_gap_eV": 3.47, "density_g_per_cm3": 4.5, "volume_Å3_per_atom": 21.37, "magnetic_order": "none", "formation_energy_with_spin_orbit_eV_per_atom": -1.177, "band_gap_with_spin_orbit_eV": 2.92, "least_direct_gap_with_spin_orbit_eV": 2.97, "dimensions_of_bonding": 3, "is_polar": true, "nearest_neighbours_Å": {"C–N": 1.23, "Pb–N": 2.51, "Sr–N": 2.65, "Sr–Cl": 2.96}, "neighbours": {"Sr": "3 N (1 at 2.65 and 2 at 2.66 Å) and 4 Cl (2 at 2.96, 1 at 2.98 and 1 at 3.01 Å)", "Pb": "3 N (1 at 2.51 and 2 at 2.59 Å) and 4 Cl (2 at 3.02, 1 at 3.09 and 1 at 3.30 Å)", "C": "2 N at 1.23 Å (179° apart)", "N1": "1 C at 1.23 Å, 1 Pb at 2.51 Å and 2 Sr at 2.66 Å", "N2": "1 C at 1.23 Å, 2 Pb at 2.59 Å and 1 Sr at 2.65 Å", "Cl1": "1 Sr at 3.01 Å and 3 Pb (2 at 3.02 and 1 at 3.09 Å)", "Cl2": "3 Sr (2 at 2.96 and 1 at 2.98 Å) and 1 Pb at 3.30 Å"}, "shortest_distances_of_other_pairs_Å": {"Pb–C": 3.21, "Sr–C": 3.33}, "lowest_mixture_of_other_formulas": [{"formula": "SrCl2", "space_group": "Fm-3m", "share_of_atoms": 0.429, "formation_energy_eV_per_atom": -2.853, "structure_is_from": "the Materials Project"}, {"formula": "N2", "space_group": "Pa-3", "share_of_atoms": 0.286, "formation_energy_eV_per_atom": -0.016, "structure_is_from": "the Materials Project"}, {"formula": "C", "share_of_atoms": 0.143}, {"formula": "Pb", "share_of_atoms": 0.143}], "energy_above_that_mixture_meV_per_atom": 6}, "structure": {"cell": {"a": 9.674, "b": 4.21, "c": 7.416, "beta": 97.99}, "sites": [["Sr", "2a", 0, 0, 0], ["Pb", "2a", 0.3693, 0, 0.5478], ["C", "2a", 0.6815, 0, 0.7618], ["N", "2a", 0.5648, 0, 0.8093], ["N", "2a", 0.7994, 0, 0.7177], ["Cl", "2a", 0.0527, 0, 0.4095], ["Cl", "2a", 0.3093, 0, 0.0992]], "relaxed_in": "r²SCAN", "before_relaxation": {"source": "a calculated one from the Open Quantum Materials Database", "space_group": "Cm", "cell": {"a": 9.722, "b": 4.187, "c": 7.346, "beta": 98.47}, "sites": [["Sr", "2a", 0, 0, 0], ["Pb", "2a", 0.3687, 0, 0.5434], ["C", "2a", 0.6828, 0, 0.7642], ["N", "2a", 0.5667, 0, 0.8141], ["N", "2a", 0.7999, 0, 0.7167], ["Cl", "2a", 0.056, 0, 0.4097], ["Cl", "2a", 0.311, 0, 0.1019]]}}, "notes_on_the_results": {"notes": ["Through its 3 N and 4 Cl, Sr shares edges with 2 Sr and 5 Pb, and corners with 4 Sr. Through its 3 N and 4 Cl, Pb shares edges with 5 Sr and 2 Pb, and corners with 4 Pb. That count leaves out C.", "The formation energy is relative to fcc Sr (ferromagnetic in r²SCAN, unlike the real metal; the moments lower that metal by about 8 meV per Sr atom), fcc Pb, graphite, N₂ molecules and Cl₂ molecules.", "No moments survive from a start with parallel spins.", "The band gap is direct, at the zone-boundary point k = (1, 0, −0.5). Here k is in the reciprocal axes of the conventional cell."]}, "run_times": {"relaxation_and_ground_state": ["The learned potential PET-MAD, first guess at the structure, which DFT may not use (7 atoms): 6 s on 4 vCPUs (AMD EPYC).", "r²SCAN single point, 2 runs (7 atoms): 8 s (50 k-points) and 16 s (72 k-points, spin-polarised) on 4 vCPUs (Intel Xeon).", "r²SCAN relaxation (7 atoms, 72 k-points, 7 steps): 25 s on 4 vCPUs (Intel Xeon).", "r²SCAN relaxation (7 atoms, 240 k-points, 2 steps): 7 s on 16 vCPUs (Intel Xeon).", "r²SCAN single point with band energies, 2 runs (7 atoms, 72 k-points): 13 s (bands at 35 k-points) and 33 s (bands at 126 k-points) on 4 vCPUs (Intel Xeon).", "r²SCAN+SOC single point with band energies (7 atoms, 50 k-points, bands at 10 k-points): 20 s on 4 vCPUs (Intel Xeon).", "r²SCAN+SOC single point with band energies (7 atoms, 50 k-points, with a search for the band edges over many further k-points): 12 s on 16 vCPUs (Intel Xeon).", "Together these used 13 vCPU-minutes."]}}